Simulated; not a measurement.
{"formula": "PdZn15", "space_group": "P-6m2", "property": "orbital make-up of the electronic states", "method": {"name": "r²SCAN, with Löwdin's projections of the states", "program": "our DFT code", "known_error": "In our tests on 61 crystals, our DFT code and VASP agreed within 0.05 eV on a centre and 1 point on a share nine times in ten, but another choice of orbitals often changes a share by 10 to 60% of itself, and typically moves a centre by 0.1 eV, or by 0.3 for an early metal's d and 0.7 for a metal's p."}, "notes": ["Our DFT code projects the states on free atoms' orbitals, made orthogonal by Löwdin's method, and our own script averages over energy, so counts and shares are approximate.", "A shell's centre is the mean energy of the middle 80% of its filled states, over all its element's atoms, and its marks are the means around their 10% and 90% points. Its count includes its share of the bonds, so a formally empty shell has one too.", "In our tests against measurement (in arXiv:1505.05245 and arXiv:2007.11150), r²SCAN put the d states of Zn and Cd 1.6 to 3.2 eV too high.", "Energies are from the Fermi level, and states are counted down to −12 eV, or −17 for Zn 3d. A shell may have gaps between its marks, so its centre is a mean and needn't be a level. Weight in a distant band can pull a mark far out, and the centre too.", "Densities of states are of both spins, and are converged to about 5%, except beside narrow peaks and in dips. Those at the Fermi level are averaged over about 0.1 eV, so beside a steep edge they take in its tail."], "caution": "Some of these results are doubtful; see the notes after them.", "values": {"filled_shells": {"Pd 4d": {"electrons_per_atom": 9.6, "centre_eV": -3.72, "lower_mark_eV": -5.7, "upper_mark_eV": -2.2}, "Zn 3d": {"electrons_per_atom": 10.0, "centre_eV": -8.1, "lower_mark_eV": -8.8, "upper_mark_eV": -7.5}}, "states_at_the_fermi_level_per_eV_per_atom": 0.15, "mean_states_per_eV_per_atom_in_ranges_from_the_fermi_level": {"−1.5 to 0 eV": 0.23, "−0.3 to 0 eV": 0.17, "0 to 0.3 eV": 0.16, "0 to 1.5 eV": 0.24}, "shares_at_the_fermi_level_percent": {"Pd 4d": 3, "Zn 3d": 2, "the rest": 95}, "states_at_the_fermi_level_per_eV_per_atom_of_its_element": {"Pd 4d": 0.076, "Zn 3d": 0.004}}, "structure": {"cell": {"a": 5.489, "c": 8.563}, "sites": [["Pd", "1a", 0, 0, 0], ["Zn", "1b", 0, 0, 0.5], ["Zn", "2h", "1/3", "2/3", 0.2538], ["Zn", "3j", 0.4984, 0.5016, 0], ["Zn", "3k", 0.5007, 0.4993, 0.5], ["Zn", "6n", 0.8334, 0.1666, 0.25]], "relaxed_in": "r²SCAN", "starting_structure": "a calculated one from the Alexandria database"}, "ground_state": {"method": "r²SCAN", "program": "our DFT code", "energy_above_hull_meV_per_atom": 1, "magnetic_order": "none"}, "notes_on_the_results": {"notes": ["Within 1.5 eV of the Fermi level the density of states, per eV and atom and averaged over about 0.1 eV, is highest (0.34) at the upper end of that range. Within 1.5 eV of the Fermi level it is lowest (0.15) at the Fermi level.", "The rest of the states lies in shells that aren't named, such as most elements' outer s, or in no orbital, as between the atoms. At the Fermi level it is so large that the named shells are a poor description. Most metals' empty p shells aren't projected on, so their neighbours' counts and shares take in part of that weight."]}, "run_times": {"this_property": ["Our DFT code, r²SCAN single point with density of states (16 atoms, 256 k-points, 1,568-point k-mesh for the density of states): 46 s on 16 vCPUs (AMD EPYC)."]}}